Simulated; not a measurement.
{"formula": "TaTe4", "space_group": "P4/ncc", "property": "Bader charges", "method": {"name": "r²SCAN+rVV10, with Bader's analysis of the density", "program": "our DFT code", "known_error": "In our tests on over 100 crystals, our DFT code's and VASP's mean charges of an element differed by 0.01 e in the median, and by about 0.3 e at most, in perchlorates, where our DFT code's match a calculation with all the electrons."}, "notes": ["Sites are numbered by element in the order of the structure's list, and are given only where an element's atoms differ by 0.05 e or more.", "A Bader charge is not an oxidation state: in a salt it's usually smaller, and in an alloy it also counts how the atoms share the space.", "Our own script averages the atoms' charges, and gives any maximum of the density on a bond between two like atoms of a non-metal or metalloid to those atoms.", "Electrons between the atoms, as in an electride, count as an atom's unless the density has a maximum there.", "The values leave out spin–orbit coupling."], "values": {"mean_charges_e": {"Ta": 1.29, "Te": -0.32}, "charges_of_unlike_sites_e": {"Ta1": 1.32, "Ta2": 1.32, "Ta3": 1.21, "Te1": -0.38, "Te2": -0.33, "Te3": -0.26}, "mean_basin_volumes_Å3": {"Ta": 15.1, "Te": 33.2}}, "structure": {"origin_choice": 2, "cell": {"a": 9.272, "c": 20.661}, "sites": [["Ta", "4c", 0.25, 0.25, 0.0684], ["Ta", "4c", 0.25, 0.25, 0.2642], ["Ta", "4c", 0.25, 0.25, 0.4152], ["Te", "16g", 0.0062, 0.1652, 0.3354], ["Te", "16g", 0.0112, 0.1572, 0.9967], ["Te", "16g", 0.0355, 0.1533, 0.6662]], "relaxed_in": "r²SCAN+rVV10", "starting_structure": "a calculated one from the Materials Project"}, "ground_state": {"method": "r²SCAN+rVV10", "program": "our DFT code", "energy_above_hull_meV_per_atom": 0, "magnetic_order": "none"}, "run_times": {"this_property": ["Our DFT code, r²SCAN+rVV10 single point with Bader charges (60 atoms, 64 k-points): 3.0 min on 16 vCPUs (AMD EPYC)."]}}